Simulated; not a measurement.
{"formula": "Zn2SnO4", "space_group": "Imma", "property": "a calculation that gave no result", "of": {"calculation": "a search for hops in a learned potential", "settings": {"ion": "O", "by": "vacancy"}}, "method": {"name": "a search for hops in a learned potential, for the crystal as relaxed in r²SCAN", "program": "UPET 0.3.1, and the DFT code"}, "notes": ["The remaining notes are on the crystal's structure and ground state.", "The gap of an oxide of Zn, Cd, In or tetravalent Sn in r²SCAN is often half the real one."], "caution": "The crystal's structure or ground state is in some doubt; see the notes after the results.", "structure": {"cell": {"a": 5.996, "b": 6.236, "c": 8.672}, "sites": [["Zn", "4c", 0.25, 0.25, 0.25], ["Zn", "4e", 0, 0.25, 0.641], ["Sn", "4a", 0, 0, 0], ["O", "8h", 0, 0.0168, 0.2348], ["O", "8i", 0.2332, 0.25, 0.0008]], "relaxed_in": "r²SCAN", "starting_structure": "a calculated one from the Materials Project"}, "ground_state": {"method": "r²SCAN", "program": "dft", "energy_above_hull_meV_per_atom": 19, "magnetic_order": "none"}, "notes_on_the_results": {"notes": ["No barrier is given for O by vacancies in all three directions, since the search in the learned potential failed to reach the saddle of a hop that may decide the barrier, and a second search, in PET-OMat, gave no sound path either. So DFT had no sound path to calculate. The search ran in the learned potential PET-MAD, in a supercell of 56 atoms that repeats every 8.7 Å, with the crystal's lattice held. The vacancy and its saddles were then relaxed again in a cell of 224 atoms (14.8 Å), whose energies are given. The potential has no notion of charge. The vacancy is lowest at O1. It is 0.79 eV higher at O2. Energies are counted from the vacancy's lowest form. The vacancy's lowest hops are one from O1 to O1, of 3.01 Å in the ac plane, with its saddle at 1.12 eV (1.60 in the smaller cell); one from O1 to O1, of 2.91 Å along b, at 1.25 eV (2.17 in the smaller cell); one from O1 to O2, of 2.98 Å, at 1.31 eV (1.80 in the smaller cell); one from O1 to O1, of 3.33 Å along b, at 1.80 eV (2.45 in the smaller cell); one from O1 to O2, of 2.86 Å along ⟨111⟩, at 1.93 eV (2.78 in the smaller cell). Of 15 candidate hops, 8 were followed to a saddle. As the potential relaxes them, without DFT, the hops that it followed to a saddle cross the crystal in all three directions at 1.93 eV, which fails a check and may be far off. That figure doesn't count as a value. Halfway along, and roughly relaxed by the potential in the smaller cell, one hop whose saddle wasn't reached lies at 2.57 eV. The search broke down there, so that is no result. Its band had its highest image at 2.64 eV when given up, which is no result either. The search was then repeated with PET-OMat as the potential. As the potential relaxes them, without DFT, the hops that it followed to a saddle cross the crystal in all three directions at 2.20 eV, which is at best an upper limit. That figure doesn't count as a value. Halfway along, and roughly relaxed by the potential in the smaller cell, one hop whose saddle wasn't reached lies at 2.38 eV. The search broke down there, so that is no result. Its band had its highest image at 2.54 eV when given up, which is no result either. Every barrier, place, length and energy here, but the perfect crystal's, comes from structures that the learned potential relaxed and DFT didn't. The potential's own figures are also in doubt, since the top of a hop that may decide the barrier changes from 1.60 to 1.12 eV between supercells of 56 and 224 atoms. So large a fall of the potential's barrier probably isn't an effect of the cell's size. In 16 of 18 such falls that we tested, the saddle had slid off as it was relaxed again in the larger cell. Fixed settings of the search for hops, unless a run says otherwise: BFGS relaxes the defect's forms to 0.015 eV/Å or for 150 steps, whichever comes first. Each hop is first relaxed halfway along, in up to 5 of the roomiest ways past the atoms in between. Only hops that may bear on a barrier, and a few more, get a band, by one of those ways. Another way gets one only if its middle lies below that band's top, so a lower way can be missed. A band starts with 5 to 9 images between its ends, and has springs of 1 eV/Å² and the improved tangent. FIRE moves it to 0.3 eV/Å or for 25 steps, and then, with its top image climbing and looser limits for the others, to 0.04 eV/Å or for 80 steps. A band that passes a resting place is split there. A top image that hasn't settled is then moved on its own, by BFGS. A hop is given up if its ends relax to other places, if over 0.12 eV/Å is left on its top image, or if an atom jumps over 2.2 Å between images. In a larger cell BFGS relaxes each form and saddle to 0.01 eV/Å or for 110 steps, with a saddle kept from moving along its band. Any band still running 120 minutes into the search is stopped, and so is any relaxation at 180 minutes. Within one search, any second potential only recalculates the energies, with no atom moved, and its figures aren't given here.", "The remaining notes are on the crystal's structure and ground state.", "Learned potentials relaxed some other structures of this formula and put them higher, and DFT didn't calculate them, so one may still be lower."]}, "run_times": {"this_calculation": ["The learned potential PET-MAD, relaxations and nudged elastic bands for a vacancy's hops, then single points of the smaller cell in PET-OMat (55 atoms, at least 8 paths, minima and saddles relaxed again with 223 atoms): 7.9 min on 16 vCPUs (AMD EPYC).", "The learned potential PET-OMat, relaxations and nudged elastic bands for a vacancy's hops, then single points of the smaller cell in PET-MAD (55 atoms, at least 8 paths, minima and saddles relaxed again with 223 atoms): 7.8 min on 16 vCPUs (AMD EPYC).", "Together these used 4.2 vCPU-hours."]}}